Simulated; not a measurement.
{"step": "Si–H → bare Si + H in a nearby bond", "site": "a dangling bond on Si, backed by one Ge, one O and one Si", "place": "0.6 Å into the Si₀.₇₅Ge₀.₂₅ from interface 1, the upper (001) face of Si₀.₇₅Ge₀.₂₅ under SiO₂", "stack": "HfO₂/SiO₂ on Si₀.₇₅Ge₀.₂₅(001)", "series": ["H that leaves one passivated site, to end in a nearby bond (at H102, a dangling bond on Si, backed by one Ge, one O and one Si) in a stack of HfO₂/SiO₂ on Si₀.₇₅Ge₀.₂₅(001), by the charge", "the step X–H → bare X + H in a nearby bond (X is the site's own atom), at the dangling bonds in a stack of HfO₂/SiO₂ on Si₀.₇₅Ge₀.₂₅(001)", "X–H → bare X + H in a nearby bond (X is the site's own atom), at the dangling bond that H102 leaves in a stack of HfO₂/SiO₂ on Si(001), and in stacks of the same bonding, by the channel's share of Ge"], "model": "The clean cell has 289 atoms and is 10.9 × 10.9 Å in the plane. It repeats 16 Å of Si₀.₇₅Ge₀.₂₅, 6 Å of amorphous SiO₂, 10 Å of amorphous HfO₂ and 6 Å of amorphous SiO₂, with no vacuum. The cell is a periodic stack of 16 Å of Si₀.₇₅Ge₀.₂₅(001), at Si's r²SCAN lattice in the plane, and 10 Å of amorphous HfO₂, of about 9.5 g/cm³, with 6 Å of amorphous SiO₂ between them on each side. The alloy is ordered, and its outermost plane on each face is all Si. The channel's two faces have 24 Si–O and 4 Si–H bonds, and 2 Si–Si between their own atoms. The film has just enough oxygen to close every shell. The learned potentials NEP89 and PET-MAD melted the film and cooled it over about 160 ps, with restraints that kept the faces' chosen bonds, the layers and a small dipole, and kept it from crystallising. It was chosen from several such quenches for a clean gap and a weak field in the channel, in r²SCAN, as HfO₂/SiO₂ on Si(001), whose elements were then changed. r²SCAN made and undid 12 defects in it, to let it settle, and relaxed its atoms and its period. A real interface has many local structures, and this is only one model.", "method": "Plane-wave PAW DFT in our DFT code, with waves that fade out about a cutoff of 510 eV and end at 561, the one k-point (¼, ¼, ¼) and 0.01 eV of Gaussian smearing. A model of springs sketched routes for this step, with its possible partners and the sides from which they meet. A learned potential followed those, and proposed 4 routes. The meta-GGA r²SCAN took a single point at each one's top, and relaxed the ends of each, with all atoms free in a fixed lattice. It ran a climbing-image nudged elastic band of five inner images on 3 of them, and the one with about the lowest top is given, with a preference for the named bonds and for low ends. The screened hybrid HSE06 then relaxed that route's ends and band again. The values in the double range-separated hybrid HISS are single points on HSE06's structures. The values in the GGA RPBE are single points on r²SCAN's structures. The periodic images of each stage's fitted dipole are removed by this study's own model of layered dielectrics. Every functional's start, top and end were solved with a search for lower electronic states. This is one step at one site of one model, and another mechanism can be lower. The energies have no vibrations, tunnelling or temperature.", "known_errors": "Against 10 measured activation energies of H₂'s reaction with dangling bonds and of the H's loss, with zero-point terms, HSE06 was 0.35 eV off on average (16% of their size). That missed our marks, but beat predicting no change between like cases. The others' mean misses were: HISS 0.36 eV (17%), r²SCAN 0.39 eV (18%). At the Si and Ge of a channel, its barriers counted from H₂ in the gas were on average 0.33 eV too low (21%), and its energies to free an H atom 0.48 eV too high (18%). Some of the measured barriers count from H₂ dissolved in the oxide, which could move that first error by 0.1 eV (6%) either way. Those are all in Si, SiGe, SiC or SiO₂, and no other material's, passivant's or step's energy was checked. In 162 cases drawn at random, a wider search from another seed found a top over 0.1 eV lower in r²SCAN for 11, by up to 1.05 eV (65% of its barrier). In 124 cases, VASP's r²SCAN barrier on the same structures differed by 0.01 eV on average (0.9%).", "conventions": "The reaction energy is the end's less the start's. Each is this route's own local minimum, with the reactants or the products side by side, and their lowest form can lie well under it. Atoms keep their numbers in the clean stack, but for added ones and the site's own H, which follow those, and z runs across the layers. Each near atom is given in one periodic image, so a bond may cross the cell's edge. An IAO charge is an atom's charge in our DFT code's intrinsic atomic orbitals.", "bonds_in_HSE06": {"broken": ["Si88–Si96", "Si91–H290"], "formed": ["Si88–H290", "Si96–H290"]}, "barrier_eV": {"HSE06": 3.2, "HISS": 3.48, "r²SCAN": 3.12, "RPBE": 2.94}, "reverse_barrier_eV": {"HSE06": 0.85, "HISS": 0.95, "r²SCAN": 0.83, "RPBE": 0.77}, "reaction_energy_eV": {"HSE06": 2.34, "HISS": 2.53, "r²SCAN": 2.29, "RPBE": 2.18}, "agreement_of_the_functionals": {"spread_of_the_barrier": "0.54 eV, or 17% of HSE06's barrier", "all_give_the_reaction_energy_one_sign": true}, "paths": {"HSE06": {"distance_along_it_angstrom": [0.0, 0.73, 1.61, 2.21, 2.98, 3.72, 4.44], "uncorrected_energy_eV": [0.0, 0.26, 2.05, 2.3, 3.2, 2.55, 2.34], "lengths_angstrom": {"Si88–Si96": [2.36, 2.37, 2.38, 2.37, 2.67, 3.1, 3.14], "Si88–H290": [3.15, 2.76, 1.95, 1.69, 1.57, 1.69, 1.73], "Si91–H290": [1.48, 1.48, 1.48, 1.58, 2.0, 2.64, 3.09], "Si96–H290": [4.03, 3.38, 2.87, 2.52, 1.85, 1.55, 1.56]}}, "r²SCAN": {"distance_along_it_angstrom": [0.0, 0.61, 1.32, 2.01, 2.69, 3.48, 4.15], "uncorrected_energy_eV": [0.0, 0.14, 0.85, 2.28, 3.12, 2.46, 2.28], "lengths_angstrom": {"Si88–Si96": [2.36, 2.36, 2.39, 2.42, 2.68, 3.11, 3.14], "Si88–H290": [3.15, 2.92, 2.43, 1.84, 1.59, 1.7, 1.72], "Si91–H290": [1.48, 1.48, 1.48, 1.52, 2.01, 2.71, 3.1], "Si96–H290": [4.04, 3.56, 2.86, 2.41, 1.85, 1.55, 1.56]}}}, "hydrogen's_vibrations_in_r²SCAN": {"moving_atoms_with_all_others_held": ["H290"], "harmonic_modes_per_cm": {"start": [682, 798, 2195], "top": ["881i", 715, 1707], "end": [712, 851, 1805]}, "zero_point_energy_to_add_eV": {"barrier": {"H": -0.078, "D": -0.055}, "reverse_barrier": {"H": -0.059, "D": -0.041}, "reaction_energy": {"H": -0.019, "D": -0.013}}}, "rates": {"about": "Estimates as (kT/h) exp(−barrier/kT), with any zero-point term above, and with no entropy or tunnelling. They are for atoms that already lie as at that end, so the supply of a reactant isn't in them. A barrier under 0.15 eV has none, nor has a path with no top between its ends, or an end that is held or that lies over a dip. The isotope ratio is from the harmonic partition functions of the modes above. An error of 0.1 eV is a factor of 18 at 125 °C, and of 6 at 400 °C.", "forward at 125 °C": {"log10_per_second": {"HSE06": -26.6, "HISS": -30.1, "r²SCAN": -25.6, "RPBE": -23.3}, "spread_in_decades": 6.8, "rate_over_that_with_D_for_every_moving_H": 2.1}, "forward at 400 °C": {"log10_per_second": {"HSE06": -10.2, "HISS": -12.3, "r²SCAN": -9.6, "RPBE": -8.3}, "spread_in_decades": 4.0, "rate_over_that_with_D_for_every_moving_H": 1.7}, "reverse at 125 °C": {"log10_per_second": {"HSE06": 2.9, "HISS": 1.6, "r²SCAN": 3.2, "RPBE": 3.9}, "spread_in_decades": 2.3, "rate_over_that_with_D_for_every_moving_H": 1.8}, "reverse at 400 °C": {"log10_per_second": {"HSE06": 7.2, "HISS": 6.5, "r²SCAN": 7.4, "RPBE": 7.8}, "spread_in_decades": 1.3, "rate_over_that_with_D_for_every_moving_H": 1.5}}, "electrons_in_HSE06": {"gap of Si₀.₇₅Ge₀.₂₅, eV": 0.91, "start": {"iao_charges": {"H290": -0.1, "Si91": 0.69, "Si88": -0.14, "Si96": 1.1}}, "top": {"iao_charges": {"H290": 0.01, "Si91": 0.28, "Si88": 0.04, "Si96": 1.14}, "localised orbitals over the valence edge of Si₀.₇₅Ge₀.₂₅": [{"eV": 0.05, "spin": "both", "filling": 1.0, "largest_shares": {"Si91": 0.36, "Ge81": 0.09, "Si88": 0.09}}]}, "end": {"iao_charges": {"H290": -0.18, "Si91": 0.28, "Si88": 0.14, "Si96": 1.27}, "localised orbitals over the valence edge of Si₀.₇₅Ge₀.₂₅": [{"eV": -0.01, "spin": "both", "filling": 1.0, "largest_shares": {"Si91": 0.35, "Si88": 0.12, "Ge81": 0.06}}]}}, "ends_in_HSE06": {"start": [{"atom": "H290", "bonds_angstrom": {"Si91": 1.477}}, {"atom": "Si91", "bonds_angstrom": {"H290": 1.477, "O97": 1.66, "Si88": 2.32, "Ge81": 2.339}, "bond_angles_degrees": [107.0, 107.6, 107.9, 110.1, 111.2, 113.1]}, {"atom": "Si88", "bonds_angstrom": {"Si91": 2.32, "Si75": 2.356, "Si96": 2.364, "Ge80": 2.405}, "bond_angles_degrees": [100.1, 104.3, 106.6, 108.5, 113.7, 121.2]}, {"atom": "Si96", "bonds_angstrom": {"O99": 1.627, "O107": 1.646, "Si88": 2.364, "Ge87": 2.445}, "bond_angles_degrees": [100.2, 104.0, 104.8, 106.6, 114.2, 124.9]}], "end": [{"atom": "H290", "bonds_angstrom": {"Si96": 1.558, "Si88": 1.732}, "bond_angles_degrees": [144.8]}, {"atom": "Si91", "bonds_angstrom": {"O97": 1.71, "Si88": 2.307, "Ge81": 2.392}, "bond_angles_degrees": [89.0, 100.8, 101.2]}, {"atom": "Si88", "bonds_angstrom": {"H290": 1.732, "Si91": 2.307, "Si75": 2.333, "Ge80": 2.375}, "bond_angles_degrees": [90.7, 98.9, 103.6, 113.8, 115.3, 125.7]}, {"atom": "Si96", "bonds_angstrom": {"H290": 1.558, "O99": 1.603, "O107": 1.622, "Ge87": 2.43}, "bond_angles_degrees": [95.5, 103.8, 105.0, 107.6, 108.4, 134.1]}]}, "near_atoms_in_HSE06_angstrom": {"start": {"H290": [1.85, -1.04, 0.91], "Si88": [-0.07, 0.0, -1.35], "Si96": [-1.56, 0.98, 0.21], "Si91": [1.1, -1.64, -0.2], "O107": [-0.91, 1.22, 1.7], "O97": [-0.01, -2.75, 0.35], "O99": [-2.75, -0.1, 0.46], "O129": [0.23, -0.93, 2.75], "Si175": [-0.02, 0.65, 2.94], "Si75": [1.28, 1.33, -2.75], "Ge80": [-1.48, -1.37, -2.73], "O205": [1.41, 1.41, 2.95], "O100": [1.38, 3.4, 1.27], "Ge87": [-2.78, 2.67, -1.07], "Si94": [-1.11, -3.88, -0.11], "Ge81": [2.64, -2.77, -1.54], "Si95": [-3.97, -1.09, 0.03], "Si217": [0.69, -2.36, 3.39], "O103": [3.56, 1.81, 1.39], "O272": [2.15, -2.86, 2.82], "Si67": [2.64, -0.04, -4.09], "Si70": [-0.11, -2.73, -4.14], "Si78": [-1.48, 4.01, -2.63], "Ge73": [1.24, -4.19, -2.88], "O101": [4.13, -3.55, 1.16], "Si90": [3.71, -4.35, -0.2], "Si119": [3.66, -3.47, 2.7]}, "top, those over 0.1 Å from the start": {"H290": [0.0, 0.0, 0.0], "Si88": [0.05, -0.19, -1.56], "Si91": [1.24, -1.57, 0.1], "Ge80": [-1.58, -1.43, -2.77]}, "end, those over 0.1 Å from the start": {"H290": [-0.54, 0.88, -0.65], "Si88": [0.26, -0.33, -1.6], "Si96": [-1.72, 1.15, 0.34], "Si91": [1.2, -1.57, 0.11], "O107": [-1.0, 1.25, 1.79], "O99": [-2.66, -0.15, 0.36], "Si75": [1.34, 1.33, -2.83], "Ge87": [-2.86, 2.74, -1.1], "Ge81": [2.56, -2.68, -1.5]}}, "other_routes_in_r²SCAN": ["Its top lies 0.01 eV over the given one's.", "Its top lies 0.03 eV over the given one's."], "run_times": ["r²SCAN relaxation in our DFT code (289 atoms): 197 s on 16 vCPUs (AMD EPYC).", "r²SCAN single point with a search for lower states in our DFT code, 4 runs (289 atoms): 242 to 683 s each on 32 vCPUs (AMD EPYC, Intel Xeon).", "sketches of the reaction's routes from a model of springs: 3 s on 2 vCPUs (AMD EPYC).", "searches for saddles and their ends with a learned potential, and not DFT (289 atoms): 44 s on one shared H100.", "r²SCAN single point in our DFT code, 4 runs (289 atoms): 239 to 370 s each on 16 vCPUs (Intel Xeon).", "r²SCAN relaxation of a reaction's end in our DFT code, 8 runs (289 atoms): 130 to 703 s each on 16 vCPUs (AMD EPYC, AMD EPYC 9755, AMD EPYC 9R45, Intel Xeon, Intel Xeon 6975P-C).", "r²SCAN elastic band in our DFT code, 3 runs (289 atoms): 921 to 1,921 s each on 32 vCPUs (AMD EPYC, AMD EPYC 9755, Intel Xeon).", "HSE06 relaxation in our DFT code (289 atoms): 642 s on 32 vCPUs (AMD EPYC).", "HSE06 single point with a search for lower states in our DFT code (289 atoms): 87 s on one H200.", "HSE06 relaxation of a reaction's end in our DFT code, 2 runs (289 atoms): 651 to 1,263 s each on 32 vCPUs (Intel Xeon).", "HSE06 elastic band in our DFT code (289 atoms): 3,646 s on 60 vCPUs (AMD EPYC).", "HSE06 single point with a search for lower states in our DFT code, 3 runs (289 atoms): 78 to 91 s each on one H100.", "HISS single point with a search for lower states in our DFT code, 4 runs (289 atoms): 103 to 121 s each on one H100.", "RPBE single point with a search for lower states in our DFT code, 4 runs (289 atoms): 91 to 373 s each on 32 vCPUs (AMD EPYC, Intel Xeon).", "r²SCAN displacements of hydrogen in our DFT code, 3 runs (289 atoms): 358 to 567 s each on 16 vCPUs (AMD EPYC, Intel Xeon)."]}